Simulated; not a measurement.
{"formula": "Tl3Mg2VF9", "space_group": "P-3m1", "property": "magnetic ground state among collinear orders", "method": {"name": "r²SCAN+U (U = 1 eV on V)", "program": "dft", "known_error": "On oxides and halides with a U in our tests, it told rightly whether a magnet has a net moment or is an antiferromagnet in 158 of 184, missed measured ordered moments by 0.3 μB on average, and gave an order to 10 of 11 that really have none. Its competing phases and elements may have used any of our builds. Put on one zero, their energies agreed within 0.13 meV per atom in nine of ten, but about one magnetic run in fifty ended in another state."}, "notes": ["The moments are spins alone, and a site's is that within a sphere whose radius is about 0.4 of its atom's shortest bond.", "The values with spin–orbit coupling rest on a further run, with no atom moved and the spins started along c. All the others leave it out.", "In our tests on five chlorides and bromides, the gap in r²SCAN with a U was up to 1.5 eV too narrow. We have tested no fluoride, whose gap may be several eV too narrow.", "With spin–orbit coupling a gap in r²SCAN+U is usually too narrow, so it needn't be nearer the real one than the gap without."], "caution": "Some of these results are doubtful; see the notes after them.", "values": {"magnetic_order": "ferromagnetic", "kind_of_order_is_decided_in_this_method": false, "net_moment_μB_per_formula_unit": 3.0, "magnetisation_T": 0.17, "site_moments_μB": {"V": 2.3}, "with_spin_orbit": {"sizes_of_spin_moments_μB": {"V": 2.3}, "net_spin_moment_μB_per_formula_unit": 3.0}, "without_it_on_the_same_k_points": {"sizes_of_spin_moments_μB": {"V": 2.3}, "net_spin_moment_μB_per_formula_unit": 3.0}, "list_of_orders": [{"order": "spins opposed in none of the V–V pairs at 5.82 Å and all at 7.13 Å", "energy_meV_per_magnetic_atom": 0.0}, {"order": "parallel spins", "energy_meV_per_magnetic_atom": 0}, {"order": "spins opposed in 2/3 of the V–V pairs at 5.82 Å and all at 7.13 Å", "energy_meV_per_magnetic_atom": 0.1}, {"order": "spins opposed in 2/3 of the V–V pairs at 5.82 Å and none at 7.13 Å", "energy_meV_per_magnetic_atom": 0.2}]}, "structure": {"cell": {"a": 5.815, "c": 7.134}, "sites": [["Tl", "1a", 0, 0, 0], ["Tl", "2d", "1/3", "2/3", 0.3359], ["Mg", "2d", "1/3", "2/3", 0.8393], ["V", "1b", 0, 0, 0.5], ["F", "3e", 0.5, 0, 0], ["F", "6i", 0.1707, 0.8293, 0.673]], "relaxed_in": "r²SCAN+U (U = 1 eV on V)", "starting_structure": "a calculated one from the Alexandria database"}, "ground_state": {"method": "r²SCAN+U", "program": "dft", "energy_above_hull_meV_per_atom": 7}, "notes_on_the_results": {"notes": ["By their coarse meshes of k-points, the list's energies can be several meV off.", "The lowest orders that were compared lie within 1 meV per magnetic atom of each other, so in this method the crystal would order only below about 10 K, if at all, unless other pairs of spins couple more strongly.", "The magnetic order is undecided, since the lowest states are too close to rank with confidence. One of them has opposed spins and no net moment, and the values are for another.", "This is the lowest state found from five collinear starts. The list's distances and energies, per V, are from rougher runs with fewer k-points, on the structure relaxed from parallel spins. With the full k-points, and relaxed only where that promised a gain, the best other state lies within 0.1 meV per V of it. In the rougher runs, an opposed order at +0.1 meV per V has a gap in r²SCAN+U that is 0.05 eV wider than parallel spins'. The list leaves out the state without moments, which lies at +3341."]}}